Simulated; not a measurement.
{"formula": "LaYIrZn", "space_group": "F-43m", "property": "orbital make-up of the electronic states", "method": {"name": "r²SCAN, with Löwdin's projections of the states", "program": "our DFT code", "known_error": "In our tests on 61 crystals, our DFT code and VASP agreed within 0.05 eV on a centre and 1 point on a share nine times in ten, but another choice of orbitals often changes a share by 10 to 60% of itself, and typically moves a centre by 0.1 eV, or by 0.3 for an early metal's d and 0.7 for a metal's p."}, "notes": ["Our DFT code projects the states on free atoms' orbitals, made orthogonal by Löwdin's method, and our own script averages over energy, so counts and shares are approximate.", "A shell's centre is the mean energy of the middle 80% of its filled states, over all its element's atoms, and its marks are the means around their 10% and 90% points. Its count includes its share of the bonds, so a formally empty shell has one too.", "In our tests against measurement (in arXiv:1505.05245 and arXiv:2007.11150), r²SCAN put the d states of Zn and Cd 1.6 to 3.2 eV too high.", "Energies are from the Fermi level, and states are counted down to −12 eV, or −17 for La 5d, Y 4d and Zn 3d. A shell may have gaps between its marks, so its centre is a mean and needn't be a level. Weight in a distant band can pull a mark far out, and the centre too.", "Densities of states are of both spins, and are converged to about 5%, except beside narrow peaks and in dips. Those at the Fermi level are averaged over about 0.1 eV, so beside a steep edge they take in its tail.", "The rest of the states lies in shells that aren't named, such as most elements' outer s, or in no orbital, as between the atoms. Most metals' empty p shells aren't projected on, so their neighbours' counts and shares take in part of that weight.", "The d shells of La and Y are wide enough to take in part of the neighbours' states, so their weight in the filled states and at the Fermi level can be too high.", "The f shell of La is empty in the free atom, so its count is mixed in from other states, and its weight in the filled states and at the Fermi level depends much on the projection.", "These states are calculated without spin–orbit coupling, which would split Ir 5d."], "values": {"filled_shells": {"La 5d": {"electrons_per_atom": 2.7, "centre_eV": -2.39, "lower_mark_eV": -4.6, "upper_mark_eV": -0.4}, "La 4f": {"electrons_per_atom": 0.2, "centre_eV": -1.8, "lower_mark_eV": -3.2, "upper_mark_eV": -0.3}, "Y 4d": {"electrons_per_atom": 2.1, "centre_eV": -2.38, "lower_mark_eV": -5.5, "upper_mark_eV": -0.4}, "Ir 5d": {"electrons_per_atom": 8.1, "centre_eV": -2.43, "lower_mark_eV": -3.1, "upper_mark_eV": -1.5}, "Zn 3d": {"electrons_per_atom": 9.9, "centre_eV": -7.55, "lower_mark_eV": -7.6, "upper_mark_eV": -7.5}}, "states_at_the_fermi_level_per_eV_per_atom": 0.49, "mean_states_per_eV_per_atom_in_ranges_from_the_fermi_level": {"−1.5 to 0 eV": 0.49, "−0.3 to 0 eV": 0.52, "0 to 0.3 eV": 0.53, "0 to 1.5 eV": 0.78}, "shares_at_the_fermi_level_percent": {"La 5d": 31, "Y 4d": 21, "Ir 5d": 16, "La 4f": 4, "Zn 3d": 1, "the rest": 28}, "states_at_the_fermi_level_per_eV_per_atom_of_its_element": {"La 5d": 0.61, "La 4f": 0.078, "Y 4d": 0.42, "Ir 5d": 0.31, "Zn 3d": 0.01}}, "structure": {"cell": {"a": 7.133}, "sites": [["La", "4a", 0, 0, 0], ["Y", "4b", 0.5, 0.5, 0.5], ["Ir", "4c", 0.25, 0.25, 0.25], ["Zn", "4d", 0.75, 0.75, 0.75]], "relaxed_in": "r²SCAN", "starting_structure": "a calculated one from the Alexandria database"}, "ground_state": {"method": "r²SCAN", "program": "our DFT code", "energy_above_hull_meV_per_atom": 107, "magnetic_order": "none"}, "notes_on_the_results": {"notes": ["Within 1.5 eV of the Fermi level the density of states, per eV and atom and averaged over about 0.1 eV, is highest (1.34) at +1.35 eV. Within 1.5 eV of the Fermi level it is lowest (0.15) at −1.35 eV."]}, "run_times": {"this_property": ["Our DFT code, r²SCAN single point with density of states (4 atoms, 9×9×9 k-mesh, 16×16×16 k-mesh for the density of states): 22 s on 4 vCPUs (AMD EPYC)."]}}